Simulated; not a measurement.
{"formula": "LiZnVF6", "space_group": "P321", "property": "magnetic ground state among collinear orders", "method": {"name": "r²SCAN+U (U = 1 eV on V)", "program": "dft", "known_error": "On oxides and halides with a U in our tests, it told rightly whether a magnet has a net moment or is an antiferromagnet in 158 of 184, missed measured ordered moments by 0.3 μB on average, and gave an order to 10 of 11 that really have none. Its competing phases and elements may have used any of our builds. Put on one zero, their energies agreed within 0.13 meV per atom in nine of ten, but about one magnetic run in fifty ended in another state."}, "notes": ["The moments are spins alone, and a site's is that within a sphere whose radius is about 0.4 of its atom's shortest bond.", "In our tests on five chlorides and bromides, the gap in r²SCAN with a U was up to 1.5 eV too narrow. We have tested no fluoride, whose gap may be several eV too narrow."], "caution": "Some of these results are doubtful; see the notes after them.", "values": {"magnetic_order": "ferromagnetic", "kind_of_order_is_decided_in_this_method": false, "net_moment_μB_per_formula_unit": 2.0, "magnetisation_T": 0.24, "site_moments_μB": {"V": 1.53}, "list_of_orders": [{"order": "spins opposed in none of the V–V pairs at 4.51 Å, none at 4.70 Å and 2/3 at 5.09 Å", "energy_meV_per_magnetic_atom": -0.1}, {"order": "spins opposed in none of the V–V pairs at 4.51 Å, 2/3 at 4.70 Å and 2/3 at 5.09 Å", "energy_meV_per_magnetic_atom": 0.0}, {"order": "parallel spins", "energy_meV_per_magnetic_atom": 0}, {"order": "spins opposed in none of the V–V pairs at 4.51 Å, 2/3 at 4.70 Å and 1/3 at 5.09 Å", "energy_meV_per_magnetic_atom": 0.0}, {"order": "spins opposed in all of the V–V pairs at 4.51 Å, none at 4.70 Å and 2/3 at 5.09 Å", "energy_meV_per_magnetic_atom": 0.1}]}, "structure": {"cell": {"a": 8.582, "c": 4.514}, "sites": [["Li", "1a", 0, 0, 0], ["Li", "2d", "1/3", "2/3", 0.4905], ["Zn", "3e", 0.3528, 0, 0], ["V", "3f", 0.6838, 0, 0.5], ["F", "6g", 0.1083, 0.5722, 0.7332], ["F", "6g", 0.1118, 0.2234, 0.7602], ["F", "6g", 0.2147, 0.4396, 0.2652]], "relaxed_in": "r²SCAN+U (U = 1 eV on V)", "starting_structure": "a guess, made by putting other elements into another crystal's structure, and relaxing or resizing it with learned potentials"}, "ground_state": {"method": "r²SCAN+U", "program": "dft", "energy_above_hull_meV_per_atom": 0}, "notes_on_the_results": {"notes": ["By their coarse meshes of k-points, the list's energies can be several meV off.", "The lowest orders that were compared lie within 1 meV per magnetic atom of each other, so in this method the crystal would order only below about 10 K, if at all, unless other pairs of spins couple more strongly.", "The magnetic order is undecided, since the lowest states are too close to rank with confidence. One of them has opposed spins and no net moment, and the values are for another.", "No state is clearly lower than this one, of those found from nine collinear starts. The list's distances and energies, per V, are from rougher runs with fewer k-points, on the structure relaxed from parallel spins. With the full k-points, and relaxed only where that promised a gain, the best other state lies 0.1 meV per V lower. That is so slight that parallel spins are shown by convention. The list leaves out further states, from +0.1 up.", "The electrons with a U may settle in several states, and this is the lowest that a search found in this cell."]}}